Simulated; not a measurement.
{"material": "amorphous SiO₂/largely crystalline HfO₂ with an oxide layer of Mg", "family": "dipole layers between amorphous silica and largely crystalline hafnia", "design": {"dopant": "Mg", "codopant": null, "share": 50}, "added_cations_1e14_per_cm2": {"Mg": 7.26}, "method": "Learned potentials made this structure. NEP89 quenched the two films, and PET-MAD relaxed them, and then, with every mass set to 25 u, melted the middle of the stack at 5000 K, held it at 3200 K for 4.5 ps, cooled it to 1400 K in 9 ps and then to 100 K, and relaxed it. r²SCAN at 500 eV (PAW, Γ point, dipole correction) then relaxed it for up to 12 steps, towards 0.12 eV/Å. Atoms tagged 0 stayed where the potentials put them, and those tagged 2 moved as one body. A threshold shift is the vacuum step of a blank, which is the same stack with a layer of HfO₂, less this stack's.", "check_against_measurements": "This method missed its check: for six elements, differences between mean shifts were 0.32 V off, where 0.25 was allowed and predicting no change gives 0.44. That supports a large change's direction, and not its size. The other quantities are unchecked.", "limits": "There is no silicon channel, gate metal or fixed charge, and the layer was put at the interface by hand. The potentials have no explicit long-range electrostatics. PET-MAD's energies favour large dipoles more than r²SCAN's do, so it probably exaggerates differences between layers. The slab's free faces can set its gap.", "note": "This is one small glass. Its step scatters by about 0.8 V from glass to glass, so only the mean of many is a prediction. A state's shares are as the DFT code divides it among the atoms, and another division would give other shares.", "caution": "Some of these results are doubtful; see the notes after them.", "zero_of_the_shifts": "The blank only adds HfO₂ to HfO₂, which should shift nothing, yet its vacuum step lies 0.26 ± 0.05 V from that of the stack with no layer, for an unknown cause. So the zero of these shifts is unsure by about that much, and those from the blank were mostly more negative than the measured ones.", "threshold_shift_of_all_cells_V": {"mean": -0.404, "standard_error": 0.085, "cells": 128, "mean_from_the_stack_with_no_layer": -0.139}, "r2SCAN": {"vacuum_step_hafnia_less_silica_eV": 0.23, "slab_gap_eV": 3.914, "highest_filled_state_shares": {"O": 0.96, "Si": 0.0, "Hf": 0.04, "Mg": 0.0}, "lowest_empty_state_shares": {"O": 0.69, "Si": 0.27, "Hf": 0.02, "Mg": 0.03}, "threshold_shift_V": -1.026, "largest_force_left_eV_per_angstrom": 0.086, "dopants": {"Mg": {"effective_coordination_number": 4.32, "oxygen_bond_angstrom": 2.015, "share_of_its_oxygens_on_Si": 0.26, "share_of_its_oxygens_on_Hf": 0.74}}, "Si_O_Si_bridges": 45, "oxygens_on_one_Si": 6, "O_O_bonds": 0}, "structure_from_the_learned_potentials": {"cell_angstrom": [10.5, 10.5, 28.0], "elements": "O Si O O Si O O O Si O O O Si Si O O Si O O Si Si Si O O O O O O O Si Si O O Si O Si Si O Si O O O O O O O Si O O Si O Si O Si O Si O O O Si O O O Si O O Si Si O O O O O O Hf O O Hf O Hf O Hf O O Hf O O O O O O Hf O O Hf Hf O O Hf O Hf O O O O O O Hf Hf Hf O Hf O Hf Hf O Hf O O O O Hf O O O Hf Hf O O Hf O O O Hf O O Hf O O O Hf O O O O Mg O O O Mg O Mg Mg Mg Mg O Mg Mg O O", "tags": "1110100111100111100000000110110111001101000010001111101001101001000010112221222212112121221121211111221121111122211211221122122112221211122212211111111111111111", "positions_angstrom": [[2.744, 7.432, 12.28], [10.263, 10.273, 11.291], [5.98, 6.19, 9.084], [5.727, 4.44, 7.31], [4.002, 8.272, 11.619], [9.86, 3.636, 5.91], [4.069, 10.345, 7.649], [7.475, 7.806, 10.442], [0.41, 3.918, 14.358], [6.818, 3.866, 9.671], [5.439, 8.047, 12.386], [3.89, 1.062, 5.306], [5.192, 7.603, 6.094], [6.21, 1.118, 10.875], [0.911, 4.893, 10.102], [3.248, 5.706, 9.095], [1.669, 6.049, 9.212], [2.062, 2.992, 5.659], [9.553, 6.292, 6.068], [6.739, 4.906, 8.467], [4.602, 10.347, 6.103], [10.162, 10.208, 6.536], [0.714, 2.523, 7.846], [4.682, 3.587, 5.222], [3.867, 2.398, 7.565], [7.796, 8.475, 13.066], [2.385, 1.45, 12.488], [0.279, 1.008, 5.739], [9.022, 2.468, 9.163], [8.407, 8.582, 9.352], [3.622, 2.554, 5.945], [1.471, 7.447, 10.012], [4.945, 1.539, 11.804], [6.918, 8.599, 11.759], [6.201, 0.14, 6.271], [4.479, 6.776, 8.938], [1.254, 7.63, 11.601], [0.337, 1.101, 10.401], [4.22, 1.172, 8.591], [3.186, 1.177, 9.859], [7.399, 4.626, 5.334], [4.439, 8.884, 5.396], [8.222, 4.952, 7.781], [5.248, 6.187, 5.3], [5.699, 1.227, 9.313], [1.017, 6.368, 7.776], [5.783, 4.693, 5.717], [9.318, 7.638, 8.404], [0.152, 6.49, 12.032], [10.445, 4.975, 11.424], [3.613, 9.808, 11.652], [3.465, 0.909, 11.468], [9.725, 0.458, 12.642], [8.778, 4.847, 6.234], [6.616, 10.104, 11.24], [7.301, 9.563, 6.774], [8.658, 9.953, 5.995], [0.311, 3.931, 12.617], [1.764, 8.133, 15.169], [10.303, 7.266, 7.16], [7.51, 2.038, 11.23], [10.142, 0.188, 8.09], [4.367, 7.405, 7.464], [8.133, 3.204, 10.298], [7.586, 9.566, 8.376], [0.325, 8.695, 6.506], [10.347, 1.604, 8.857], [0.586, 2.57, 6.231], [8.977, 4.413, 10.997], [6.732, 8.081, 6.371], [9.274, 9.518, 10.319], [4.296, 7.877, 10.089], [8.838, 9.486, 20.764], [5.339, 6.763, 20.963], [1.839, 8.237, 22.349], [4.031, 2.645, 14.911], [3.58, 1.841, 22.772], [0.085, 0.401, 21.242], [5.332, 4.234, 20.766], [0.085, 5.65, 21.249], [8.695, 3.714, 17.852], [5.341, 8.236, 22.353], [3.556, 6.095, 19.207], [1.329, 3.519, 17.814], [7.086, 0.399, 21.25], [5.44, 0.052, 17.073], [7.084, 1.839, 22.778], [3.773, 2.911, 18.517], [0.089, 9.532, 22.716], [1.836, 6.762, 20.961], [9.442, 6.404, 16.88], [8.021, 3.046, 16.106], [1.835, 1.513, 20.957], [6.83, 10.249, 14.841], [8.833, 2.986, 22.354], [1.798, 7.418, 18.812], [3.702, 8.402, 18.126], [5.998, 2.501, 16.895], [7.473, 9.767, 16.798], [1.427, 5.097, 14.682], [1.833, 2.985, 22.35], [7.092, 9.532, 22.726], [1.021, 8.83, 17.659], [1.942, 6.291, 17.097], [3.588, 7.093, 22.772], [3.583, 0.516, 19.155], [7.046, 7.868, 15.998], [5.317, 1.498, 18.539], [1.97, 1.689, 18.518], [5.256, 4.198, 14.908], [0.085, 1.838, 22.774], [3.586, 5.65, 21.248], [8.838, 6.763, 20.962], [3.01, 9.255, 16.306], [3.01, 4.651, 17.928], [8.835, 1.516, 20.96], [2.975, 6.387, 15.072], [1.911, 0.705, 16.767], [3.591, 9.535, 22.724], [0.09, 7.09, 22.777], [0.104, 0.978, 18.975], [7.538, 6.333, 17.107], [5.344, 9.484, 20.768], [5.336, 1.512, 20.964], [9.472, 3.988, 15.06], [8.84, 8.236, 22.35], [7.086, 5.648, 21.251], [0.378, 6.049, 19.195], [6.994, 8.699, 18.418], [3.586, 0.399, 21.247], [7.076, 4.281, 22.727], [1.842, 9.484, 20.763], [4.294, 7.916, 15.431], [5.333, 2.987, 22.352], [7.104, 0.949, 19.178], [8.58, 1.146, 16.834], [5.382, 7.862, 19.095], [8.827, 4.236, 20.769], [7.09, 7.089, 22.778], [1.833, 4.234, 20.767], [5.428, 1.181, 15.305], [0.078, 4.281, 22.723], [3.582, 4.284, 22.724], [4.391, 5.567, 13.841], [3.775, 0.022, 14.911], [8.693, 9.908, 14.04], [4.082, 5.065, 16.341], [0.813, 9.153, 11.826], [6.534, 6.183, 18.857], [2.516, 1.498, 14.622], [9.366, 9.374, 15.884], [5.984, 8.293, 14.433], [10.473, 0.034, 17.12], [0.093, 7.787, 16.183], [8.803, 1.973, 18.877], [0.843, 2.374, 14.47], [10.313, 4.859, 17.746], [0.551, 1.952, 12.553], [6.673, 2.655, 14.472], [6.92, 4.898, 15.904]]}, "structure_after_r2SCAN": {"cell_angstrom": [10.5, 10.5, 28.0], "elements": "O Si O O Si O O O Si O O O Si Si O O Si O O Si Si Si O O O O O O O Si Si O O Si O Si Si O Si O O O O O O O Si O O Si O Si O Si O Si O O O Si O O O Si O O Si Si O O O O O O Hf O O Hf O Hf O Hf O O Hf O O O O O O Hf O O Hf Hf O O Hf O Hf O O O O O O Hf Hf Hf O Hf O Hf Hf O Hf O O O O Hf O O O Hf Hf O O Hf O O O Hf O O Hf O O O Hf O O O O Mg O O O Mg O Mg Mg Mg Mg O Mg Mg O O", "tags": "1110100111100111100000000110110111001101000010001111101001101001000010112221222212112121221121211111221121111122211211221122122112221211122212211111111111111111", "positions_angstrom": [[2.787, 7.468, 12.265], [10.337, 10.34, 11.253], [5.99, 6.201, 9.065], [5.727, 4.44, 7.31], [4.069, 8.299, 11.615], [9.86, 3.636, 5.91], [4.069, 10.345, 7.649], [7.55, 7.817, 10.466], [0.651, 4.189, 14.241], [6.85, 3.894, 9.687], [5.513, 8.121, 12.358], [3.89, 1.062, 5.306], [5.192, 7.603, 6.094], [6.244, 1.132, 10.831], [0.903, 4.931, 10.026], [3.264, 5.698, 9.077], [1.696, 6.08, 9.196], [2.062, 2.992, 5.659], [9.553, 6.292, 6.068], [6.739, 4.906, 8.467], [4.602, 10.347, 6.103], [10.162, 10.208, 6.536], [0.714, 2.523, 7.846], [4.682, 3.587, 5.222], [3.867, 2.398, 7.565], [7.866, 8.606, 13.074], [2.445, 1.496, 12.485], [0.279, 1.008, 5.739], [9.03, 2.477, 9.157], [8.444, 8.614, 9.364], [3.622, 2.554, 5.945], [1.538, 7.49, 9.98], [4.995, 1.551, 11.775], [6.977, 8.646, 11.758], [6.201, 0.14, 6.271], [4.479, 6.776, 8.938], [1.301, 7.679, 11.568], [0.413, 1.129, 10.347], [4.22, 1.172, 8.591], [3.208, 1.182, 9.861], [7.399, 4.626, 5.334], [4.439, 8.884, 5.396], [8.222, 4.952, 7.781], [5.248, 6.187, 5.3], [5.717, 1.25, 9.273], [1.017, 6.368, 7.776], [5.783, 4.693, 5.717], [9.318, 7.638, 8.404], [0.165, 6.556, 11.95], [10.495, 5.025, 11.373], [3.646, 9.826, 11.632], [3.508, 0.925, 11.47], [9.831, 0.571, 12.592], [8.778, 4.847, 6.234], [6.672, 10.123, 11.164], [7.301, 9.563, 6.774], [8.658, 9.953, 5.995], [0.553, 4.034, 12.517], [2.002, 8.53, 14.922], [10.303, 7.266, 7.16], [7.537, 2.043, 11.209], [10.142, 0.188, 8.09], [4.367, 7.405, 7.464], [8.165, 3.222, 10.309], [7.586, 9.566, 8.376], [0.325, 8.695, 6.506], [10.347, 1.604, 8.857], [0.586, 2.57, 6.231], [9.033, 4.397, 11.029], [6.732, 8.081, 6.371], [9.313, 9.576, 10.311], [4.322, 7.883, 10.08], [9.234, 10.095, 20.564], [5.735, 7.372, 20.763], [2.236, 8.846, 22.149], [4.296, 2.942, 14.648], [3.977, 2.45, 22.572], [0.482, 1.01, 21.042], [5.728, 4.843, 20.566], [0.482, 6.259, 21.05], [8.871, 4.353, 17.592], [5.737, 8.845, 22.153], [3.938, 6.646, 19.007], [1.582, 4.003, 17.667], [7.483, 1.008, 21.05], [5.823, 0.576, 16.955], [7.481, 2.448, 22.578], [4.076, 3.463, 18.342], [0.485, 10.141, 22.516], [2.233, 7.372, 20.761], [9.782, 6.832, 16.648], [8.243, 3.462, 15.862], [2.232, 2.122, 20.757], [7.09, 10.538, 14.758], [9.229, 3.595, 22.154], [2.209, 7.989, 18.653], [4.071, 8.947, 17.956], [6.222, 3.03, 16.643], [7.786, 10.257, 16.778], [1.652, 5.382, 14.539], [2.229, 3.594, 22.15], [7.488, 10.142, 22.526], [1.393, 9.346, 17.448], [2.315, 6.862, 16.906], [3.985, 7.702, 22.572], [3.959, 1.074, 18.959], [7.228, 8.264, 16.205], [5.656, 2.087, 18.362], [2.327, 2.18, 18.319], [5.455, 4.539, 14.764], [0.482, 2.447, 22.574], [3.983, 6.259, 21.048], [9.234, 7.372, 20.762], [3.266, 9.597, 16.112], [3.228, 5.175, 17.832], [9.232, 2.125, 20.76], [3.178, 6.731, 14.885], [2.268, 1.173, 16.574], [3.987, 10.144, 22.524], [0.486, 7.699, 22.577], [0.454, 1.517, 18.771], [7.908, 6.551, 16.957], [5.74, 10.092, 20.568], [5.733, 2.121, 20.764], [9.66, 4.359, 14.776], [9.236, 8.846, 22.15], [7.482, 6.257, 21.051], [0.809, 6.567, 18.979], [7.399, 9.427, 18.513], [3.982, 1.008, 21.047], [7.473, 4.89, 22.527], [2.239, 10.093, 20.563], [4.524, 8.21, 15.306], [5.729, 3.596, 22.152], [7.469, 1.638, 18.979], [8.904, 1.657, 16.665], [5.815, 8.413, 18.883], [9.224, 4.844, 20.569], [7.487, 7.698, 22.578], [2.23, 4.843, 20.567], [5.714, 1.53, 15.117], [0.475, 4.89, 22.523], [3.978, 4.893, 22.524], [4.578, 5.866, 13.67], [4.09, 0.338, 14.762], [8.851, 10.065, 13.98], [4.241, 5.361, 16.161], [0.856, 9.2, 11.792], [7.007, 6.745, 18.735], [2.763, 1.808, 14.578], [9.631, 9.79, 15.807], [6.264, 8.581, 14.512], [10.798, 0.555, 16.917], [0.41, 8.247, 16.064], [9.166, 2.588, 18.684], [1.038, 2.643, 14.483], [10.608, 5.355, 17.62], [0.641, 2.045, 12.642], [6.952, 2.981, 14.273], [7.161, 5.332, 15.597]]}, "notes_on_the_results": {"known_limit": "The melt's height was fixed by an assumed volume for each oxide, mostly near its crystal's, so the added thickness largely repeats that input, and says little about which volumes suit a glass. Also, the blank's own HfO₂ opens about two Si–O–Si bridges a cell, and leaves about four more oxygens on one Si, so a gain in bridges against the blank needn't mean that a layer makes any. "}, "run_times": ["melt and quench of 2 cells with the learned potential PET-MAD, 64 runs (160 atoms): 1,959 to 4,689 s each on 4 vCPUs (AMD EPYC, Intel Xeon).", "r²SCAN relaxation, 128 runs (160 atoms): 95 to 532 s each on 16 vCPUs (AMD EPYC, Intel Xeon).", "HSE06 single point, 4 runs (160 atoms): 400 to 609 s each on 16 vCPUs (AMD EPYC, Intel Xeon)."]}